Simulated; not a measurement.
{"formula": "Ca2Pd6Sb", "space_group": "C2/m", "property": "plasma frequency and Fermi velocity", "method": {"name": "r²SCAN", "program": "The DFT code and BoltzTraP2 26.3.1", "known_error": "In our tests on 28 metals, its plasma frequencies missed the measured ones by 13% in the median and were mostly too high, most of all in the magnets Fe and FeSn, at 1.7 and 2.6 times the measured."}, "notes": ["BoltzTraP2 interpolated the bands from 889 irreducible k-points. The sums over the Fermi surface are at 300 K, without spin–orbit coupling. The plasma frequency is Drude's, unscreened. All electrons are taken to have one mean free path λ, which isn't calculated. Correlations that make electrons heavier are left out."], "values": {"plasma_frequency_eV": 4.03, "rms_fermi_velocity_1e5_m_per_s": 5.2, "resistivity_times_mean_free_path_1e-16_ohm_m2": 16.9, "lowest_plasma_frequency_eV": 3.56, "highest_plasma_frequency_eV": 4.63, "resistivity_times_mean_free_path_along_best_axis_1e-16_ohm_m2": 13.3, "resistivity_times_mean_free_path_along_worst_axis_1e-16_ohm_m2": 20.5}, "structure": {"cell": {"a": 9.91, "b": 5.695, "c": 6.275, "beta": 104.43}, "sites": [["Ca", "4i", 0.3586, 0, 0.1642], ["Pd", "4i", 0.1202, 0, 0.6817], ["Pd", "8j", 0.1391, 0.2614, 0.3203], ["Sb", "2a", 0, 0, 0]], "relaxed_in": "r²SCAN", "starting_structure": "a calculated one from the Alexandria database"}, "ground_state": {"method": "r²SCAN", "program": "dft", "energy_above_hull_meV_per_atom": 31, "magnetic_order": "none"}, "notes_on_the_results": {"notes": ["The plasma frequency is 4.63 eV at 25° from the normal to the ab plane, 3.83 at 2° from [10−1] and 3.56 along b, with a root mean square of 4.03. On their own k-mesh, these sums have 0.44 states per eV and atom at the Fermi level.", "The resistivity times λ is 13.3 × 10⁻¹⁶ Ω m² at 26° from the normal to the ab plane, 18.5 at 2° from [10−1] and 20.5 along b, with a harmonic mean of 16.9."]}, "run_times": {"this_property": ["r²SCAN single point with band energies, 5 runs (9 atoms, 288 k-points): from 10 s (bands at 129 k-points) to 28 s (bands at 889 k-points) on 16 vCPUs, summing to 1.8 min.", "BoltzTraP2, band interpolation and Boltzmann transport, 3 runs (9 atoms, 6 bands): from 7 s (889 irreducible k-points) to 9 s (355 irreducible k-points) on 4 vCPUs, summing to 24 s.", "Together these used 30 vCPU-minutes."]}}